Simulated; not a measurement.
{"property": "binding of a point defect to a dislocation", "host": "CdTe", "host_structure": "zinc-blende", "dislocation": "Frank partial of interstitial type", "burgers_vector": "1/3⟨111⟩, 3.79 Å long", "line": "⟨110⟩", "fault_plane": "{111}", "core": "Te core", "form": "a bonding that the learned potential proposed", "defect": "interstitial Cu", "series": ["Interstitials at the Frank partial of interstitial type (Te core) in CdTe, by defect", "Interstitial Cu at the dislocations of CdTe, by dislocation"], "definition": "The defect's energy in the perfect crystal less that at its best place found at the core, each over the same cell without it, so that a positive value means attraction. The defect is defined by the atoms added and removed, and may take any shape. The main value has the Fermi level at the middle of each method's own gap, and on each side the charge that HSE06 makes stable there, among those found. The cores' own bands keep their filling.", "cell": "A periodic cell of 624 atoms, 18.5 Å long along the line, has two straight dislocations of opposite sign, joined by a ribbon of extrinsic stacking fault. Each lies 24 Å from the nearest other, and the cell was strained to cancel its mean stress, except along the line. The two cores are chemically unlike, and can carry opposite charges, which shifts each one's electrostatic potential. One dislocation takes the defect.", "method": "Plane-wave PAW DFT in our DFT code, at 0 K, with no vibrations or spin–orbit coupling. Every run has a cutoff of 330 eV (the middle of its fade, and below the program's default for many elements), with our DFT code's larger frozen core for Cd and Te, and Gaussian smearing of 0.01 eV. r²SCAN relaxed the structures, at its own lattice. The values in HSE06 and a dielectric-dependent r²SCAN hybrid (13.3% exact exchange, which is 1/ε∞ in r²SCAN) are single points on those. Each supercell's energy follows our DFT code's search for lower electronic states, magnetic ones included. The reference is a perfect supercell of 576 atoms with the same length along the line. Forces are under 0.02 eV/Å, at the k-point (¼, ¼, ¼). Charged cells have Kumagai and Oba's correction, with r²SCAN's static permittivity (a mean of 10.7), and the two cells are aligned by the potential at the atoms farthest from the cores. A charge counts only where our own test finds its carriers bound to the defect, and not spread through the cell or along a core. A carrier that only a hybrid's own relaxation would trap is missed.", "search": "At the core the learned potential PET-MAD made 96 relaxations, from unlike hollows and other places and from random leaps. At each charge of the main search another learned potential relaxed 76 starts. In 128 more in all, the interstitial had changed places with a near atom. DFT relaxed 24 structures: the lowest of those, and at other charges its own lowest and some with a bond opened. The perfect crystal was searched likewise, with 10 in DFT.", "known_errors": "This kind of calculation missed its small check against measurements. In Si, r²SCAN binds neutral O 44% and neutral B 90% more strongly than measured, and neutral Au 53% more weakly, though measurements average over sites. A weaker check of sites, mostly against images of nitride alloys, passed with 9 of 10: in eight cases in GaN, AlN and diamond (four from one experiment) r²SCAN puts the solute on the observed side of the core, as its size alone would, and in GaN it picks the dislocation that gathers more Al, but not the one that gathers more Mg. Binding energies in other hosts, and the charge levels, are unchecked. In 15 repeats, a cell with 1.8 times the atoms changed r²SCAN's binding by 0.025 eV (3%) on average, and by up to 0.08 eV (20%) for a charged dopant in GaAs. In 5, a longer line changed it by 0.016 eV (1%) on average. In 29 random cases, two searches from different seeds, one twice as wide and neither with exchanges of atoms, gave main values within 0.05 eV in 25. For a vacancy and an interstitial in SiC they differed by 0.6 and 0.7 eV (19 and 66%). In 6 cases the energy at some charge differed by over 0.1 eV, so the other charges and the levels are less sure. On 67 bindings in 14 semiconductors, r²SCAN in VASP differed by 0.024 eV (2%) on average, and at most by 0.18 eV (43%), for Cu in InP. That leaves out five in which VASP ended in another spin state, and those in which it gave no value. In 58 tests of r²SCAN, PBEsol and RPBE on small cells, these settings gave forces within 0.5% of those at 600 eV with the default cores.", "doubts": ["A charged defect's binding here includes the electrostatic potential of a charged line, which depends on the distance to the other core, and in a real crystal on its screening.", "Some of these results are doubtful; see the notes after them."], "charge": {"at_the_core": 1, "in_the_perfect_crystal": 1}, "binding_energy_eV": {"r²SCAN": 1.04, "HSE06": 1.08, "dielectric-dependent r²SCAN hybrid": 1.08}, "agreement": "All find attraction. They span 0.04 eV, or 4% of their mean size.", "by_charge": {"+3": {"r²SCAN at the core": "changes the other dislocation's bonds, probably by passing carriers to it", "r²SCAN in the perfect crystal": "leaves holes in a band"}, "+1": {"r²SCAN at the core": "2 Te at 2.43–2.45 Å, 0.0 μB", "r²SCAN in the perfect crystal": "3 Te + 3 Cd at 2.64–2.92 Å, 0.0 μB", "binding_eV": {"r²SCAN": 1.04, "HSE06": 1.08}}, "0": {"r²SCAN at the core": "3 Te + 1 Cd at 2.49–2.92 Å, 1.0 μB", "r²SCAN in the perfect crystal": "leaves electrons in a band"}, "−1": {"r²SCAN at the core": "4 Te + 1 Cd at 2.59–2.81 Å, 0.0 μB", "r²SCAN in the perfect crystal": "leaves electrons in a band"}, "−3": {"r²SCAN at the core": "leaves electrons in a band", "r²SCAN in the perfect crystal": "not calculated"}}, "charge_levels": {"about": "Transitions between the charges that count, in eV above the perfect crystal's valence edge, so with no shallow, hydrogen-like ones. HSE06 has only the charges that r²SCAN makes stable in or near its gap, at the core or in the crystal. The core's are given only within the window in which the clean core stays neutral, as judged by the clean array's bands and by opening or forming a bond to trap two carriers, with like trials of one.", "r²SCAN": {"crystal's_gap": 1.17, "in_the_perfect_crystal": "none found", "window": [0.27, 1.13], "at_the_core": {"+1/−1": 0.7}, "binding_eV_with_the_Fermi_level_at_the_window's_ends": [1.04, 1.89]}, "HSE06": {"crystal's_gap": 1.52, "in_the_perfect_crystal": "none found", "window": [0.33, 1.44], "at_the_core": {"+1/−1": 1.02}, "binding_eV_with_the_Fermi_level_at_the_window's_ends": [1.08, 1.92]}}, "by_place": {"about": "r²SCAN's binding at each unlike place that it relaxed, with the charge +1 there and in the perfect crystal. It leaves out 1 where the defect didn't hold that charge or the other dislocation changed, which may be lower.", "columns": ["x from the core's middle (Å)", "y", "the clean site's volume (% over the crystal's)", "nearest atoms", "binding (eV)"], "rows": [[-1.8, -2.5, -0.9, "2 Te at 2.43–2.45 Å", 1.04], [0.3, -1.1, 6.9, "4 Te + 1 Cd at 2.60–2.78 Å", 0.97], [-4.6, -2.1, -3.4, "4 Te + 1 Cd at 2.57–2.74 Å", 0.91], [-1.8, -2.5, -0.9, "2 Te + 1 Cd at 2.44–2.99 Å", 0.84], [0.6, -1.8, 6.9, "3 Te + 1 Cd at 2.56–2.74 Å", 0.71], [-0.4, -2.1, 8.3, "3 Te + 1 Cd at 2.53–2.69 Å", 0.68], [0.1, -1.0, 8.8, "3 Te at 2.49–2.54 Å", 0.58]]}, "structures_in_r²SCAN": {"about": "Of the main states. Atoms are given in Å from the guest, with z along the line, and at the core y normal to {111}. The crystal's nearest neighbours are 2.84 Å apart. An interstitial's clean site is the six nearest atoms of the clean cell. A Löwdin charge depends on its basis, and suits only a comparison of the two places.", "clean_core": {"period_ang": 9.27, "in_9.27_ang_of_line": {"rings_of_3_4_5_or_7_atoms": {"4": 1, "5": 2, "7": 1}, "atoms_without_their_four_usual_neighbours": {"Cd bonded to 3 Te": 1, "Te bonded to 1 Cd and 2 Te": 1, "Te bonded to 2 Cd and 1 Te": 1, "Te bonded to 3 Cd": 3, "Te bonded to 3 Cd and 1 Te": 1}}, "shortest_and_longest_bonds_ang": {"Cd–Te": [2.69, 3.06], "Te–Te": [2.75, 2.81]}, "least_and_greatest_bond_angle_deg": [78, 152]}, "at_the_core": {"ang_from_the_core's_middle": 3.1, "side": "the extra half-plane's (compressed)", "clean_site's_Voronoi_volume_percent_over_the_crystal's": -0.9, "electron's_potential_energy_at_the_clean_site_over_the_far_atoms'_eV": 0.13, "nearest_atoms": "2 Te at 2.43–2.45 Å", "host_atoms_that_moved_over_0.3_bonds": 3, "Lowdin_charge_e": 0.41, "moment_added_to_the_cell_muB": 0.0, "charge_correction_eV": 0.05, "atoms": ["Cu 0.00 0.00 0.00", "Te -0.09 -0.05 2.43", "Te -0.01 -0.01 -2.45", "Cd 2.22 1.43 1.52", "Cd -2.81 0.38 1.70", "Cd -0.04 -2.85 1.81", "Te 1.42 -3.56 -0.49", "Cd 0.01 -2.84 -2.84", "Te 3.92 0.82 -0.63", "Te -3.99 -0.52 -0.65", "Cd -2.77 0.56 -2.97", "Cd 2.58 0.86 -3.09", "Te 0.73 3.88 1.58", "Cd -1.65 4.13 -0.40", "Cd 3.90 -2.11 -0.56", "Te -3.04 3.17 1.82"]}, "in_the_perfect_crystal": {"nearest_atoms": "3 Te + 3 Cd at 2.64–2.92 Å", "host_atoms_that_moved_over_0.3_bonds": 0, "Lowdin_charge_e": 0.5, "moment_added_to_the_cell_muB": 0.0, "charge_correction_eV": 0.06, "atoms": ["Cu 0.00 0.00 0.00", "Te 2.12 1.30 -0.90", "Te -0.52 -2.43 -0.90", "Te -1.84 1.30 1.38", "Cd 2.26 -1.60 -0.90", "Cd 0.87 2.34 1.51", "Cd -1.92 -1.60 1.51", "Te -1.88 1.33 -3.24", "Cd 0.79 2.28 -3.26", "Cd -1.89 -1.51 -3.26", "Cd -3.23 2.28 -0.95", "Te 2.18 1.31 3.77", "Te -0.51 -2.49 3.77", "Te 3.52 -2.49 1.45", "Cd 2.17 -1.54 3.76"]}}, "notes_on_the_results": {"doubts": ["With the guest taken out again, the dislocation relaxed up to 0.16 eV below the clean cell in r²SCAN. In every method such a fall is taken off the binding of each state whose core has changed in that way, which for the main one is 0.16 eV in r²SCAN, 0.10 eV in HSE06 and 0.09 eV in the dielectric-dependent r²SCAN hybrid. A state that is only about halfway there is unsure by the whole fall, and a level includes any difference between its two charges' falls.", "Atoms over two bonds from the defect moved by up to 3.4 Å, so the core has shifted or been rebuilt, and the value holds for one defect in each 19 Å of line."]}, "run_times": ["r²SCAN relaxation of the host alone in the dipole's cell, with a search for lower electronic states, in our DFT code (624 atoms): 90 s on one H100.", "a search of a defect's sites and shapes, with the learned potential PET-MAD, 2 runs (576 to 624 atoms): 210 to 411 s each on 16 vCPUs (AMD EPYC).", "r²SCAN relaxation of the defect in the dipole's cell, with a search for lower electronic states, in our DFT code, 24 runs (625 atoms): 116 to 1,098 s each on one H100.", "relaxations with a learned potential, and not DFT, 12 runs (577 to 625 atoms): 6 to 32 s each on one shared H100.", "r²SCAN relaxation of the host after the guest has left, in the dipole's cell, with a search for lower electronic states, in our DFT code, 3 runs (624 atoms): 95 to 165 s each on one H100.", "HSE06 single point of the defect in the dipole's cell, with a search for lower electronic states, in our DFT code, 2 runs (625 atoms): 258 to 259 s each on one H100.", "HSE06 single point of the host alone in the dipole's cell, with a search for lower electronic states, in our DFT code (624 atoms): 216 s on one H100.", "HSE06 single point of the host after the guest has left, in the dipole's cell, with a search for lower electronic states, in our DFT code (624 atoms): 194 s on one H100.", "r²SCAN relaxation of carriers that the clean core traps, in the dipole's cell, with a search for lower electronic states, in our DFT code, 10 runs (624 atoms): 137 to 560 s each on one H100.", "HSE06 single point of carriers that the clean core traps, in the dipole's cell, with a search for lower electronic states, in our DFT code, 3 runs (624 atoms): 194 to 217 s each on one H100.", "dielectric-dependent r²SCAN hybrid single point of the defect in the dipole's cell, with a search for lower electronic states, in our DFT code (625 atoms): 331 s on one H100.", "dielectric-dependent r²SCAN hybrid single point of the host alone in the dipole's cell, with a search for lower electronic states, in our DFT code (624 atoms): 301 s on one H100.", "dielectric-dependent r²SCAN hybrid single point of the host after the guest has left, in the dipole's cell, with a search for lower electronic states, in our DFT code (624 atoms): 286 s on one H100.", "r²SCAN relaxation of the host alone in the perfect supercell, with a search for lower electronic states, in our DFT code (576 atoms): 61 s on one H100.", "r²SCAN relaxation of the defect in the perfect supercell, with a search for lower electronic states, in our DFT code, 10 runs (577 atoms): 89 to 117 s each on one H100.", "HSE06 single point of the defect in the perfect supercell, with a search for lower electronic states, in our DFT code (577 atoms): 203 s on one H100.", "HSE06 single point of the host alone in the perfect supercell, with a search for lower electronic states, in our DFT code (576 atoms): 135 s on one H200.", "dielectric-dependent r²SCAN hybrid single point of the defect in the perfect supercell, with a search for lower electronic states, in our DFT code (577 atoms): 257 s on one H100.", "dielectric-dependent r²SCAN hybrid single point of the host alone in the perfect supercell, with a search for lower electronic states, in our DFT code (576 atoms): 201 s on one H200."]}